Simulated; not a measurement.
{"material": "amorphous Si₈₅B₈Zr₇ oxynitride with 37% N", "family": "silicate glasses and oxynitrides", "design": {"base": "Si", "second": "B", "second_percent": 8, "third": "Zr", "third_percent": 7, "fourth": null, "fourth_percent": 0, "nitrogen": 37}, "nominal_atomic_percent": {"B": 3.01, "N": 23.06, "O": 39.26, "Si": 32.03, "Zr": 2.64}, "method": "One cell of this glass, which learned potentials quenched from the melt and DFT then relaxed. One cell's values scatter about the glass's. Springs kept the hot anions from pairing. So fast a quench leaves more disorder than a real glass has, and the composition may really crystallise or unmix. VASP then calculated the cells in r²SCAN+rVV10 at one k-point, without spin. A cell counts as relaxed if no force is over 0.15 eV/Å. A learned potential proposes how the ions follow a strain or a field, and directions in which it slides are pinned. That can leave one cell's modulus a fifth too high. The moduli are Voigt's averages, an upper bound. Neighbours are counted within 1.32 times the cation's usual distance to its three nearest anions, and their means are over the cations. The mean bond length averages each kind of bond's median. The formation energy is from the elements' crystals and molecules, whose runs had their own cutoff and k-meshes, with no correction. The electrons' responses are plain r²SCAN's. The spectrum is of independent electrons on a finer mesh, with the empty bands raised by HSE06's shift. Tauc's line is fitted where α is 30,000 to 200,000 per cm, and no gap is given where it ends well below the cells' lowest transitions. The index is at 633 nm, from ε∞ in a finite field, with that spectrum's dispersion.", "check_against_measurements": {"summary": "Against measurements on dense films and bulk glasses of oxides and oxynitrides, this method's mean error, and its root-mean-square error in a change, were: density 1% low and 5% (45 cases); Young's modulus 18% low and 21% (29 cases); index 1% high and 3% (34 cases); dielectric constant κ 3% low and 37% (76 cases); Tauc gap 13% low and 23% (31 cases, and 1 with no value). Over amorphous materials of all sorts, they were 1% high and 2% for 50 bond lengths, and 1% high and 13% for 53 coordination numbers. No formation energy or thermal conductivity was compared.", "properties": {"density": {"bar": "met", "least_change_taken_as_resolved": "12%"}, "Young's modulus": {"bar": "missed, with an error in a change of 21% (23% among films), against a bar of 11% and 64% for predicting no change", "least_change_taken_as_resolved": "26%"}, "refractive index": {"bar": "missed, with an error in a change of 4.1% among films, against a bar of 3.5% and 19% for predicting no change", "least_change_taken_as_resolved": "7%"}, "dielectric constant κ": {"bar": "missed, with an error in a change of 37% (45% among films), against a bar of 15% and 90% for predicting no change", "least_change_taken_as_resolved": "57%"}, "Tauc gap": {"bar": "missed, with an error in a change of 23%, against a bar of 9% and 39% for predicting no change", "least_change_taken_as_resolved": "26%"}, "mean bond length": {"bar": "missed, with an error in a change of 2.7% among films, against a bar of 2% and 22% for predicting no change", "least_change_taken_as_resolved": "4%"}, "mean coordination number": {"bar": "missed, with an error in a change of 13% (15% among films), against a bar of 10% and 69% for predicting no change", "least_change_taken_as_resolved": "17%"}}}, "caution": "Some of these results are doubtful; see the notes after them.", "atoms_in_the_cell": {"B": 3, "N": 23, "O": 40, "Si": 32, "Zr": 3}, "density_g_per_cm3": 2.723, "youngs_modulus_gpa": 122.369, "mean_coordination": 4.053, "mean_bond_length_angstrom": 1.716, "formation_energy_ev_per_atom": -2.179, "bulk_modulus_gpa": 83.393, "shear_modulus_gpa": 48.736, "failures": [], "structure_from_the_learned_potential": {"cubic_cell_side_angstrom": 10.978, "positions_angstrom": {"B": [[4.931, 7.521, 2.387], [3.881, 0.958, 2.007], [9.421, 1.933, 2.068]], "N": [[7.496, 3.581, 10.509], [4.778, 6.844, 3.502], [6.972, 4.883, 8.177], [4.35, 0.432, 9.586], [10.705, 1.723, 2.013], [6.469, 7.635, 8.47], [2.131, 9.96, 10.563], [7.864, 5.722, 1.325], [2.497, 9.33, 8.179], [4.423, 1.521, 3.182], [5.897, 3.492, 1.455], [1.724, 5.068, 8.987], [8.071, 2.139, 2.064], [0.515, 7.673, 9.479], [4.397, 10.762, 1.248], [2.456, 1.113, 1.549], [2.072, 6.879, 7.251], [7.6, 7.31, 3.879], [6.003, 6.274, 6.009], [5.667, 5.858, 10.592], [1.208, 3.832, 0.813], [8.423, 4.956, 5.691], [3.288, 2.173, 5.786]], "O": [[10.005, 0.861, 8.461], [0.359, 10.345, 4.042], [2.012, 3.01, 3.28], [2.303, 6.075, 4.636], [8.416, 9.956, 4.524], [10.503, 5.872, 4.716], [4.938, 7.956, 1.193], [7.952, 0.332, 6.82], [2.29, 9.456, 2.447], [2.298, 8.969, 5.274], [1.302, 0.462, 5.99], [4.367, 8.291, 6.651], [5.918, 3.578, 5.99], [0.646, 2.646, 7.108], [9.229, 3.327, 8.259], [8.434, 9.646, 8.751], [4.43, 5.935, 8.387], [0.447, 2.7, 9.636], [2.52, 1.179, 8.242], [3.086, 3.004, 10.056], [9.724, 1.106, 5.11], [9.051, 5.526, 9.739], [1.19, 5.733, 2.57], [6.256, 9.567, 10.355], [10.428, 6.264, 0.757], [4.272, 3.852, 4.052], [3.358, 4.482, 6.723], [6.769, 8.853, 6.02], [3.288, 7.553, 10.194], [9.126, 7.679, 6.007], [6.533, 1.054, 0.048], [8.281, 7.838, 10.618], [6.633, 4.879, 3.731], [3.527, 5.789, 1.196], [4.764, 2.676, 8.041], [10.061, 4.389, 2.513], [10.229, 10.041, 6.659], [10.49, 5.94, 7.429], [7.09, 1.4, 4.562], [0.557, 7.932, 3.656]], "Si": [[1.915, 1.708, 6.718], [6.22, 6.404, 4.321], [8.032, 8.465, 5.058], [5.879, 7.796, 6.846], [10.535, 2.385, 8.337], [1.606, 3.755, 10.099], [0.872, 6.431, 4.036], [1.254, 2.319, 1.862], [2.664, 10.42, 1.144], [3.834, 1.959, 9.105], [8.24, 4.243, 9.155], [4.413, 3.284, 6.571], [0.744, 6.475, 8.377], [5.428, 10.873, 10.861], [9.583, 6.107, 6.118], [10.839, 10.956, 5.441], [6.656, 4.773, 0.579], [9.138, 10.664, 7.729], [2.966, 5.564, 7.851], [8.901, 6.405, 0.133], [1.941, 8.441, 9.669], [7.074, 2.425, 0.699], [4.291, 6.739, 0.157], [8.195, 0.476, 5.209], [5.946, 6.044, 8.923], [2.762, 8.38, 6.762], [2.885, 10.624, 9.136], [6.924, 4.871, 6.468], [3.357, 2.459, 4.08], [7.384, 8.682, 9.543], [0.156, 5.003, 1.501], [1.493, 9.227, 3.864]], "Zr": [[3.228, 5.254, 3.062], [8.593, 5.435, 3.355], [6.213, 2.78, 3.415]]}}, "structure_relaxed_by_dft": {"cubic_cell_side_angstrom": 10.974, "positions_angstrom": {"B": [[4.935, 7.565, 2.39], [3.883, 0.947, 2.022], [9.415, 1.929, 2.083]], "N": [[7.458, 3.574, 10.485], [4.768, 6.874, 3.498], [6.978, 4.89, 8.17], [4.356, 0.419, 9.59], [10.698, 1.707, 2.032], [6.461, 7.636, 8.46], [2.118, 9.966, 10.548], [7.859, 5.703, 1.316], [2.476, 9.329, 8.171], [4.425, 1.539, 3.177], [5.895, 3.496, 1.456], [1.728, 5.061, 8.977], [8.071, 2.178, 2.077], [0.501, 7.653, 9.494], [4.386, 10.748, 1.25], [2.445, 1.107, 1.57], [2.069, 6.88, 7.25], [7.594, 7.321, 3.856], [6.001, 6.283, 6.0], [5.65, 5.862, 10.581], [1.215, 3.831, 0.816], [8.418, 4.945, 5.675], [3.291, 2.157, 5.784]], "O": [[10.022, 0.846, 8.464], [0.363, 10.35, 4.032], [2.002, 3.015, 3.287], [2.309, 6.077, 4.651], [8.423, 9.962, 4.52], [10.501, 5.861, 4.709], [4.918, 7.964, 1.182], [7.958, 0.338, 6.822], [2.286, 9.446, 2.439], [2.296, 8.963, 5.262], [1.306, 0.445, 6.004], [4.362, 8.307, 6.638], [5.923, 3.584, 5.979], [0.655, 2.642, 7.108], [9.231, 3.31, 8.256], [8.439, 9.631, 8.746], [4.426, 5.937, 8.36], [0.458, 2.691, 9.641], [2.536, 1.173, 8.236], [3.098, 3.0, 10.053], [9.734, 1.118, 5.118], [9.07, 5.486, 9.756], [1.204, 5.744, 2.573], [6.263, 9.561, 10.345], [10.419, 6.274, 0.79], [4.266, 3.861, 4.078], [3.353, 4.469, 6.712], [6.773, 8.853, 6.008], [3.275, 7.559, 10.192], [9.129, 7.668, 5.987], [6.532, 1.044, 0.091], [8.27, 7.812, 10.598], [6.622, 4.896, 3.719], [3.519, 5.782, 1.199], [4.768, 2.673, 8.032], [10.076, 4.377, 2.525], [10.228, 10.024, 6.65], [10.482, 5.932, 7.425], [7.1, 1.414, 4.563], [0.549, 7.925, 3.658]], "Si": [[1.922, 1.7, 6.715], [6.21, 6.427, 4.31], [8.035, 8.462, 5.039], [5.872, 7.804, 6.836], [10.542, 2.376, 8.34], [1.615, 3.754, 10.098], [0.876, 6.426, 4.044], [1.247, 2.315, 1.873], [2.65, 10.42, 1.135], [3.854, 1.953, 9.111], [8.233, 4.228, 9.144], [4.418, 3.275, 6.557], [0.736, 6.471, 8.377], [5.432, 10.856, 10.872], [9.576, 6.09, 6.111], [10.84, 10.948, 5.438], [6.636, 4.776, 0.57], [9.144, 10.653, 7.728], [2.959, 5.558, 7.834], [8.902, 6.392, 0.133], [1.921, 8.441, 9.668], [7.075, 2.432, 0.703], [4.274, 6.738, 0.155], [8.203, 0.485, 5.208], [5.935, 6.044, 8.913], [2.756, 8.38, 6.756], [2.882, 10.619, 9.126], [6.923, 4.877, 6.459], [3.353, 2.46, 4.08], [7.38, 8.67, 9.529], [0.171, 5.003, 1.509], [1.487, 9.22, 3.853]], "Zr": [[3.242, 5.264, 3.079], [8.59, 5.432, 3.339], [6.212, 2.797, 3.422]]}}, "notes_on_the_results": {"known_limit": "Over the 6 cells of amorphous Si₈₅B₈Zr₇ oxynitride with 37% N, 3 of the 18 B atoms have only two neighbours. The learned potential's fast quench often leaves such atoms, so boron's coordination here, and the properties that depend on it, needn't be a real glass's."}, "run_times": ["melt and quench on the learned potential PET-MAD-S 1.6 (with VASP's single points, to correct its pressure), 6 runs (98 to 101 atoms): 6,243 to 6,964 s each on 4 vCPUs (AMD EPYC).", "r²SCAN+rVV10 relaxation in VASP, 6 runs (98 to 101 atoms): 185 to 614 s each on 16 vCPUs (AMD EPYC, Intel Xeon).", "r²SCAN response to a field in VASP, 4 runs (98 to 101 atoms): 1,007 to 1,824 s each on 16 vCPUs (AMD EPYC, Intel Xeon).", "r²SCAN+rVV10 force constants in VASP, 4 runs (98 to 101 atoms): 478 to 560 s each on 16 vCPUs (AMD EPYC, Intel Xeon).", "r²SCAN+rVV10 elastic constants in VASP, 6 runs (98 to 101 atoms): 780 to 989 s each on 16 vCPUs (AMD EPYC, Intel Xeon).", "HSE06 levels in VASP, 4 runs (98 to 101 atoms): 125 to 198 s each on 16 vCPUs (AMD EPYC).", "r²SCAN optical spectrum in VASP, 4 runs (98 to 101 atoms): 435 to 600 s each on 16 vCPUs (AMD EPYC, Intel Xeon).", "r²SCAN response to a field in VASP (again, by damped steps, as the Born charges had missed their sum rule) (98 atoms): 3,623 s on 16 vCPUs (AMD EPYC)."]}